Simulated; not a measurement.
{"formula": "Cs2KMnF6", "space_group": "Fm-3m", "property": "relaxed structure and ground state", "method": {"name": "rev-vdW-DF2", "program": "VASP 6.6.1", "in_general": "The crystal is relaxed with density functional theory in VASP, a plane-wave PAW code, using rev-vdW-DF2, a nonlocal van der Waals functional, with spin. DFT starts from a learned potential's guess (PET-MAD or PET-OMat) where that lies near the starting structure, and from the starting structure too where the guess goes far. A few collinear magnetic orders are tried wherever a moment survives, and the relaxation keeps the starting symmetry unless such an order lowers it. All this is at 0 K, for perfectly ordered crystals, without zero-point energy, spin–orbit coupling or a Hubbard U. VASP gives the energies, forces and stresses, and our own optimiser moves the atoms and the cell, with the stress corrected for the finite cutoff.", "caveats": ["This functional's exchange is a GGA's, which makes a magnetic insulator's gap far too narrow, or closes it. In our test rev-vdW-DF2 gave NiCl₂ 1.0 eV, where HSE06 gave 4.2."]}, "notes": ["This functional's exchange is a GGA's, which makes a magnetic insulator's gap far too narrow, or closes it. In our test rev-vdW-DF2 gave NiCl₂ 1.0 eV, where HSE06 gave 4.2."], "caution": "Some of these results are doubtful; see the notes after them.", "values": {"volume_Å3_per_atom": 18.49, "density_g_per_cm3": 4.26, "formation_energy_eV_per_atom": -2.85, "band_gap_eV": 0.32, "least_direct_gap_eV": 0.4, "magnetic_order": "ferromagnetic", "net_spin_moment_μB_per_formula_unit": 4.0, "largest_atomic_spin_moment_μB": 3.17}, "structure": {"cell": {"a": 9.044}, "sites": [["Cs", "8c", 0.25, 0.25, 0.25], ["K", "4a", 0, 0, 0], ["Mn", "4b", 0.5, 0.5, 0.5], ["F", "24e", 0.2837, 0, 0]], "relaxed_in": "rev-vdW-DF2", "starting_structure": "a calculated one from the Materials Project", "before_relaxation": {"space_group": "Fm-3m", "cell": {"a": 9.218}, "sites": [["Cs", "8c", 0.25, 0.25, 0.25], ["K", "4a", 0, 0, 0], ["Mn", "4b", 0.5, 0.5, 0.5], ["F", "24e", 0.2842, 0, 0]]}}, "notes_on_the_results": {"notes": ["Relaxed Cs₂KMnF₆: space group Fm-3m, 10 atoms in the primitive cell, 18.49 Å³ per atom, 4.26 g/cm³", "Neighbours: Cs has 12 F at 3.21 Å [CsF₁₂ cuboctahedron]. K has 6 F at 2.57 Å [KF₆ octahedron]. Mn has 6 F at 1.96 Å [MnF₆ octahedron]. F has 1 Mn at 1.96 Å, 1 K at 2.57 Å and 4 Cs at 3.21 Å. The shortest Cs–K distance is 3.92 Å and Cs–Mn 3.92 Å.", "Formation energy: −2.850 eV per atom, from bcc Cs (space group Im-3m), bcc K (space group Im-3m), antiferromagnetic γ-Mn (space group I4/mmm, not its usual form) and F₂ molecules.", "Magnetism: undecided, since the lowest states are too close to rank with confidence. One has opposed spins and no net moment, and the results here are for another, which is ferromagnetic, with a net moment of 4.00 μB per formula unit (μ₀M = 0.252 T). The moments within atomic spheres, whose radii are about 0.4 of each atom's shortest bond and so grow with it, are Mn 3.17; F 0.05 and 0.01 μB.", "No state is clearly lower than this one, of those found from ten collinear starts. On one structure close to the final one, rougher runs with fewer k-points give the states these energies in meV per Mn, by the share of Mn–Mn pairs that are opposed: all at 6.36 Å, −12.9; half at 6.36 Å, −7.4; parallel, 0. With each relaxed and with the full k-points, the best other state lies 0.2 meV per Mn lower. That is within these runs' error, and here parallel spins are shown.", "The starting symmetry leaves electrons in a partly filled degenerate level, so strains that split it were tried too, and led to this state.", "Parallel spins gain 104 meV per Mn on leaving the crystal's symmetry, under which the electrons share a degenerate level's orbitals equally. That comes from filling some of those orbitals rather than others, together with the distortion, and mostly from the filling if the atoms hardly move.", "That distortion strains the crystal by up to 2.4% and shifts atoms by up to 0.07 Å, which is averaged out in the structure above. Before that averaging, Mn has 6 F (2 at 1.84 and 4 at 2.01 Å).", "Band gap (rev-vdW-DF2): 0.32 eV, indirect, from L to X. Both edges belong to the majority spin. The least direct gap within one spin is 0.40 eV, at X."]}, "run_times": {"this_calculation": ["The learned potential PET-OMat, first guess at the structure, which DFT may not use (10 atoms): 10 s on 4 vCPUs (Intel Xeon).", "VASP, rev-vdW-DF2 single point, 11 runs (10 atoms, spin-polarised): from 35 s (3×3×3 k-mesh, light settings) to 2.2 min (7×7×7 k-mesh) on 16 vCPUs, summing to 15 min.", "VASP, rev-vdW-DF2 single point, 6 runs (20 atoms, spin-polarised): from 2.0 min (32 k-points, light settings) to 6.3 min (216 k-points) on 32 vCPUs, summing to 18 min.", "The learned potential PET-OMat, finite-difference Hessian to precondition DFT's relaxation, 2 runs (10 atoms): 11 s each on 4 vCPUs (AMD EPYC).", "VASP, rev-vdW-DF2 relaxation, 2 runs (10 atoms, 5×5×5 k-mesh, spin-polarised): 3.1 min (3 steps) and 9.8 min (7 steps) on 16 vCPUs.", "VASP, rev-vdW-DF2 single point with band energies (10 atoms, 5×5×5 k-mesh, bands at 92 k-points, spin-polarised): 3.6 min on 16 vCPUs (AMD EPYC).", "Together these used 18 vCPU-hours."]}}